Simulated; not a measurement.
{"material": "Fe₃Sn with Bi on 2 of 6 Sn sites", "family": "alloyed compounds of solder joints and wire bonds", "design": {"compound": "Fe3Sn", "pad_additive": "none", "pad_percent": 10, "solder_additive": "Bi", "solder_percent": 30}, "formula": "Fe9Sn2Bi", "started_from": "a measured structure of the plain compound (Svensk Kemisk Tidskrift 59, 165, 1947; Crystallography Open Database 1538363)", "space_group_of_that_start": "P6_3/mmc", "method": "r²SCAN, at 0 K, with the cell and atoms relaxed and without spin–orbit coupling", "check_against_measurements": {"summary": "For plain compounds the change of volume passed its check against diffraction, where differences between two missed by 1.6 percentage points (root mean square, 106 crystals), or 2.1 for those of Fe and Co (19). So did an additive's effect on it in alloys without Fe or Co, missing by 0.8 in 10 series. The heat was compared with calorimetry on 52 crystals, and on 11 additions, whose effects it missed by 3.7 kJ for each mole of atoms, against a bar of 2.5, and the energy above rivals is unchecked.", "properties": {"change of volume": {"bar": "missed, with an error in an additive's effect of 1.01 percentage points in alloys with Fe or Co, the only ones that missed, against a bar of 1 and 1.7 for predicting no change", "least_change_taken_as_resolved": "2.2 percentage points"}, "heat of reaction": {"bar": "missed, with an error in a change of 11 kJ for each mole of atoms, against a bar of 8 and 27 for predicting no change", "least_change_taken_as_resolved": "11.1 kJ/mol of atoms"}}}, "warnings": "The compound is in the lowest of the ordered structures that were tried, which isn't always the one that is known, and it may form only when hot or under pressure. Most measured compounds of Cu, Ni, Fe and Co give out more heat than is calculated, so a positive heat needn't mean that one doesn't form. The rivals are the elements and a list of binary compounds, calculated in the same way, with no solid solutions or ternary compounds. Phonons aren't tested.", "volume_change_on_forming_from_the_solid_elements_percent": -10.57, "heat_of_formation_kJ_per_mole_of_atoms": 11.64, "energy_above_its_rivals_kJ_per_mole_of_atoms": 11.64, "rivals_lowest_mixture_by_shares_of_the_atoms": {"Fe": 0.75, "Sn": 0.167, "Bi": 0.083}, "largest_move_of_an_atom_on_relaxing_angstrom": 0.37, "largest_strain_of_the_cells_shape_percent": 2.7, "passes_the_test_of_stability": false, "test_of_stability": "On relaxing, no atom moves by over 0.6 Å and the cell's shape strains by at most 12%. The crystal also lies at most 5 kJ for each mole of atoms above its rivals, or, if the compound without additives already lies above its own rivals, at most 5 kJ more than that.", "volume_cubic_angstrom_per_atom": 14.747, "density_g_per_cm3": 8.905, "structure_before_relaxing": {"cell_angstrom": [[4.6197, 2.6672, 4.262], [-4.6197, 2.6672, 4.262], [0.0, -5.3344, 4.262]], "symbols": ["Fe", "Fe", "Fe", "Fe", "Fe", "Fe", "Bi", "Sn", "Fe", "Fe", "Fe", "Fe", "Fe", "Fe", "Bi", "Sn", "Fe", "Fe", "Fe", "Fe", "Fe", "Fe", "Sn", "Sn"], "fractional_positions": [[0.01567, 0.5, 0.98433], [0.81767, -0.0, 0.18233], [0.0, 0.18233, 0.81767], [0.83333, 0.31767, 0.349], [0.651, 0.68233, 0.16667], [0.18233, 0.81767, -0.0], [0.83333, 0.83333, 0.83333], [-0.0, 0.66667, 0.33333], [0.349, 0.83333, 0.31767], [0.151, 0.33333, 0.51567], [0.33333, 0.51567, 0.151], [0.16667, 0.651, 0.68233], [0.98433, 0.01567, 0.5], [0.51567, 0.151, 0.33333], [0.16667, 0.16667, 0.16667], [0.33333, 0.0, 0.66667], [0.68233, 0.16667, 0.651], [0.48433, 0.66667, 0.849], [0.66667, 0.849, 0.48433], [0.5, 0.98433, 0.01567], [0.31767, 0.349, 0.83333], [0.849, 0.48433, 0.66667], [0.5, 0.5, 0.5], [0.66667, 0.33333, -0.0]]}, "structure_after_relaxing": {"cell_angstrom": [[4.8678, 2.8104, 4.3118], [-4.8678, 2.8104, 4.3118], [0.0, -5.6208, 4.3118]], "symbols": ["Fe", "Fe", "Fe", "Fe", "Fe", "Fe", "Bi", "Sn", "Fe", "Fe", "Fe", "Fe", "Fe", "Fe", "Bi", "Sn", "Fe", "Fe", "Fe", "Fe", "Fe", "Fe", "Sn", "Sn"], "fractional_positions": [[0.01616, 0.5, 0.98384], [0.77989, 0.0, 0.22011], [0.0, 0.22011, 0.77989], [0.83317, 0.32115, 0.36042], [0.63958, 0.67885, 0.16683], [0.22011, 0.77989, 0.0], [0.8471, 0.8471, 0.8471], [0.0, 0.67197, 0.32803], [0.36042, 0.83317, 0.32115], [0.15797, 0.33905, 0.49903], [0.33905, 0.49903, 0.15797], [0.16683, 0.63958, 0.67885], [0.98384, 0.01616, 0.5], [0.49903, 0.15797, 0.33905], [0.1529, 0.1529, 0.1529], [0.32803, 0.0, 0.67197], [0.67885, 0.16683, 0.63958], [0.50098, 0.66095, 0.84203], [0.66095, 0.84203, 0.50098], [0.5, 0.98384, 0.01616], [0.32115, 0.36042, 0.83317], [0.84203, 0.50098, 0.66095], [0.5, 0.5, 0.5], [0.67197, 0.32803, 0.0]]}, "additives_sites": "One ordered arrangement, the lowest that the learned potential PET-MAD found on relaxing candidates. It also gave the starting volume.", "moments_from_a_parallel_start_bohr_magnetons": [2.8, 2.79, 2.79, 2.82, 2.82, 2.79, -0.04, -0.09, 2.82, 2.78, 2.78, 2.82, 2.8, 2.78, -0.04, -0.09, 2.82, 2.78, 2.78, 2.8, 2.82, 2.78, -0.1, -0.09], "unused_percentage": "Where the design's additive is \"none\", nothing is added, and the percentage beside it has no effect.", "run_times": ["search of arrangements with the learned potential PET-MAD (24 atoms): 48 s on 16 vCPUs (AMD EPYC).", "r²SCAN relaxation of the cell, 4 runs (24 atoms): 435 to 3,393 s each on 16 vCPUs (Intel Xeon)."]}